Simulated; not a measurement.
{"step": "CH2NCH* → CH2N* + CH*", "face": "tetragonal WSi₂(112)", "about": "Part of a network of reactions for the thermal atomic layer deposition of WSi2 on itself. The slab was cut from the crystal at rev-vdW-DF2's lattice (a = 3.226, c = 7.858 Å), and is 8.4 Å thick, with its lowest 57% of atoms held and Si outermost. In rev-vdW-DF2 it had the lowest surface energy of 19 endings of 9 low-index faces that aren't polar, each in its smallest cell, at chemical potentials midway between those of the film's equilibria with its two neighbouring solids. In rev-vdW-DF2's tests of this slab with Cl, CO and an adatom, a finer k-mesh than the energies' moved an energy of adsorption by up to 0.005 eV (0.3%), a wider cell (where the site was the same) by 0.04 eV (2.4%), and more held layers by 0.09 eV (5.5%), where the percentages are of those energies' mean size. Its outer atoms shift off their symmetric places, in patterns that lie within 0.02 eV a cell of one another. The film is taken to be this form of the crystal, though it may grow in another, or be amorphous.", "method": "Plane-wave PAW DFT in our DFT code. rev-vdW-DF2 made the structures and vibrations, from starts that learned potentials proposed, and r²SCAN+rVV10, optB88-vdW and RPBE are single points on those structures. optB88-vdW is close kin to rev-vdW-DF2, so their agreement shows little, and RPBE has no dispersion, so it binds large fragments too weakly. A star marks what is adsorbed. Each fragment is alone in its cell on a clean face, where a film that grows is crowded and rough. Energies are electronic, with no zero-point energy unless they say so. The slab is W24Si60, with its lowest 48 atoms held, in a cell of 1.24 nm² by 25 Å, with a dipole correction. Its k-mesh is 2×2 shifted for structures and 3×3 for energies, which are extrapolated from a Gaussian smearing of 0.2 eV. Each energy had a search for lower electronic states. rev-vdW-DF2's also tested for a magnet, and the other methods have spin only where it found one. Wavenumbers are with the slab held still, so by the reduced mass the stretch of a bond to one of its atoms is too low, by up to about half where that atom is much the lighter. Reactants and products are each at their lowest found, and apart, from runs that aren't among those timed here. Atoms count as bonded within 1.22 times the sum of their covalent radii plus 0.1 Å, and hollows of different stacking aren't told apart.", "search": "The learned potential PET-MAD began 18 scans and 40 guesses with the bonds half made, and refined the lowest, which it also tried at 24 other places. Another learned potential climbed from 32 copies of the lowest tops. DFT tried 1 of the lowest paths, and a lower one may exist. Moves between sites and conformers are taken to be faster than the step. One calculator jumped between all these structures, which is the likely cause of any warning on its trajectory's energy.", "known_errors": ["Against 15 barriers of small molecules on Ru, Rh, Ir and NiAl, derived from measurements (three are those of functionals that match molecular beams, one of them RPBE), the mean absolute error was 0.41 eV (46% of the mean size) in rev-vdW-DF2, 0.50 (55%) in r²SCAN+rVV10, 0.35 (39%) in optB88-vdW and 0.16 (18%) in RPBE. On average rev-vdW-DF2 put the 7 from the gas 0.56 eV (77%) too low, the 5 splittings on the surface 0.29 eV (31%) too low and the 3 recombinations 0.28 eV (22%) too high. In rev-vdW-DF2, 29 differences between them of over 0.2 eV (0.87 on average) were 58% off, and 86% had the right sign. So rev-vdW-DF2 missed our pass mark (0.2 eV and 25%, with differences under 50% off and 85% right in sign). RPBE met it. Trends between faces are barely tested. No measured case had a halogen, a precursor or a large ligand, or was on Mo or a silicide.", "A random 162 steps were searched again on PET-MAD alone, about three times as hard and from another seed. In rev-vdW-DF2 its top was over 0.1 eV lower (about 14% of a typical barrier) in 24, and that much higher in 11. Only 10 of the lower ones were converged saddles that lead to the products, and those were at most 0.5 eV lower.", "As a test of the program alone, VASP made r²SCAN+rVV10 single points on the same structures for 1099 steps of smaller fragments without spin. Its barriers differed from our DFT code's by a mean 0.004 eV (0.6% of their mean size), and by at most 0.03."], "outcome": "The top is a saddle that was converged on DFT's forces, with a negative curvature along its mode. DFT relaxations from its two sides gave the structures before and after it. Those could stop at 0.05 eV/Å, so either may be a shelf and no true minimum.", "top_above_the_reactants_eV": {"rev-vdW-DF2": 1.47, "r²SCAN+rVV10": 1.48, "optB88-vdW": 1.47, "RPBE": 1.72, "range": "0.25 eV, 16% of their mean size (0.01 eV without RPBE)"}, "reaction_energy_eV": {"rev-vdW-DF2": -0.66, "r²SCAN+rVV10": -0.75, "optB88-vdW": -0.7, "RPBE": -0.52, "range": "0.23 eV, 35% of their mean size (0.09 eV without RPBE)", "signs": "agree"}, "rates": {"about": "By transition-state theory, at kT/h over the highest in free energy of the top and the two sides, with no tunnelling, diffusion or count of equivalent paths. Where two fragments meet, a constant is per site, and is to be multiplied by both coverages. The adsorbate's atoms vibrate harmonically on a rigid slab, with imaginary modes and those under 50 cm⁻¹ raised to that, which understates the entropy of what is loosely bound.", "°C": [200, 300, 400], "forward": {"rev-vdW-DF2_zero_point_change_to_the_top_eV": -0.08, "rev-vdW-DF2_prefactor_over_the_top_at_300_°C_per_s": "5.1e+12", "log10_rate_constant_per_s": {"rev-vdW-DF2": [-2.2, 0.5, 2.3], "r²SCAN+rVV10": [-2.3, 0.4, 2.3], "optB88-vdW": [-2.2, 0.5, 2.3], "RPBE": [-4.9, -1.8, 0.4], "range": [2.7, 2.3, 1.9], "range_without_RPBE": [0.1, 0.1, 0.0]}}, "backward": {"rev-vdW-DF2_zero_point_change_to_the_top_eV": -0.03, "rev-vdW-DF2_prefactor_over_the_top_at_300_°C_per_s": "7.8e+12", "log10_rate_constant_per_s": {"rev-vdW-DF2": [-9.4, -5.5, -2.7], "r²SCAN+rVV10": [-10.5, -6.4, -3.5], "optB88-vdW": [-9.8, -5.8, -3.0], "RPBE": [-10.7, -6.6, -3.6], "range": [1.3, 1.1, 0.9], "range_without_RPBE": [1.1, 0.9, 0.8]}}}, "in_rev-vdW-DF2": {"apart": {"CH2NCH*": "C to 1 Si (×2); N to 1 Si", "CH2N*": "C to 1 Si; N to 2 Si", "CH*": "C to 2 Si and 1 W"}, "along_the_path": {"before": {"eV_against_the_top_on_the_structures_mesh": -1.45, "parting_C1–N3_Å": 1.32, "bonded": "C to 1 Si (×2); N to 1 Si"}, "top": {"eV_against_the_top_on_the_structures_mesh": 0.0, "parting_C1–N3_Å": 2.29, "bonded": "C to 1 Si and 1 W; N to 2 Si; C to 1 Si"}, "after": {"eV_against_the_top_on_the_structures_mesh": -0.02, "parting_C1–N3_Å": 2.58, "bonded": "C to 1 Si and 1 W; N to 2 Si; C to 1 Si"}}, "at_the_top": {"bonds_to_the_slab_Å": {"C1–Si(s)": [1.8], "C1–W(s)": [2.09], "N3–Si(s)": [1.79, 1.92], "C4–Si(s)": [1.95]}, "own_bonds_Å": {"C1–H2": 1.09, "N3–C4": 1.45, "C4–H5": 1.1, "C4–H6": 1.1}, "bader_charge_e": -2.87, "bader_charges_e": {"C1": -1.11, "H2": 0.07, "N3": -1.64, "C4": -0.24, "H5": 0.03, "H6": 0.02}, "work_function_eV": {"clean": 4.63, "with_it": 4.25}, "d_band_centre_of_the_bonded_atoms_when_clean_eV": -0.31, "largest_move_of_a_slab_atom_Å": 0.68, "wavenumbers_cm-1": "163i 223 304 345 461 512 539 674 729 752 811 964 1119 1139 1395 2920 2987 3072", "structure_Å": "C1 0.00 0.00 0.70; H2 0.46 -0.11 1.69; N3 0.54 -2.20 0.33; C4 1.39 -2.82 1.32; H5 0.80 -3.34 2.10; H6 2.11 -2.12 1.78; W(s) 0.43 0.96 -1.11; Si(s) -1.62 -0.40 0.02; Si(s) 1.20 -1.57 -1.36; Si(s) -0.66 -3.29 -0.41; Si(s) 2.31 -3.99 0.06"}}, "doubts": ["Some of these results are doubtful; see the notes after them."], "notes_on_the_results": {"doubts": ["CH* moves distant atoms of the slab by up to 0.43 Å, so its energy may include a change of the face itself."]}, "run_times": ["a search for a fragment's poses with the learned potential PET-MAD (90 atoms): 512 s on 16 vCPUs (Intel Xeon).", "a search for a step's saddles with the learned potential PET-MAD (90 atoms): 465 s on 16 vCPUs (Intel Xeon).", "rev-vdW-DF2 search for a saddle and its ends in our DFT code, with the learned potential PET-MAD choosing the steps (90 atoms): 414 s on 16 vCPUs (AMD EPYC).", "rev-vdW-DF2 relaxation of a slab in our DFT code (84 atoms): 26 s on 16 vCPUs (AMD EPYC).", "rev-vdW-DF2 single point on a slab in our DFT code, with a search for lower electronic states, 3 runs (84 to 90 atoms): 16 to 202 s each on 16 vCPUs (AMD EPYC).", "r²SCAN+rVV10 single point on a slab in our DFT code, with a search for lower electronic states, 2 runs (84 to 90 atoms): 82 to 101 s each on 16 vCPUs (AMD EPYC).", "optB88-vdW single point on a slab in our DFT code, with a search for lower electronic states, 2 runs (84 to 90 atoms): 29 to 40 s each on 16 vCPUs (AMD EPYC).", "RPBE single point on a slab in our DFT code, with a search for lower electronic states, 2 runs (84 to 90 atoms): 19 to 36 s each on 16 vCPUs (AMD EPYC, Intel Xeon).", "searches for saddles and their ends with a learned potential, and not DFT (90 atoms): 29 s on one shared H100.", "rev-vdW-DF2 force constants of an adsorbate by finite differences in our DFT code (90 atoms): 3,611 s on 16 vCPUs (Intel Xeon)."]}